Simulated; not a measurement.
{"formula": "Ti5FeRu4", "space_group": "P4/mmm", "property": "magnetic ground state among collinear orders", "method": {"name": "r²SCAN", "program": "dft", "known_error": "On metals of V to Ni other than oxides and halides in our tests, it told rightly whether a magnet has a net moment or is an antiferromagnet in 82 of 96, made strong magnets' net moments 14% too large on average, and gave moments to 13 of 22 that have no magnetic order. Its competing phases and elements may have used any of our builds. Put on one zero, their energies agreed within 0.13 meV per atom in nine of ten, but about one magnetic run in fifty ended in another state."}, "notes": ["The moments are spins alone, and a site's is that within a sphere whose radius is about 0.4 of its atom's shortest bond.", "A label such as Ti3 counts that element's sites, in the structure's order.", "r²SCAN puts the magnetic metals Cr, Fe and Co too low in energy beside many of their compounds, so one that has been made can seem unstable, most of all where that element is among its competing phases.", "Plain r²SCAN's moments in the antiferromagnetic metals that we tested were about right where the measured ones are large, but 1 to 2 μB too high where those are about 2 μB or less. Plain r²SCAN also gives moments, small or large, to many metals that have no magnetic order."], "caution": "Some of these results are doubtful; see the notes after them.", "values": {"magnetic_order": "antiferromagnetic", "kind_of_order_is_decided_in_this_method": false, "net_moment_μB_per_formula_unit": 0.0, "site_moments_μB": {"Ti3": [0.36, -0.36], "Fe": [1.36, -1.36]}, "list_of_orders": [{"order": "the ground state's order (spins opposed in none of the Fe–Fe pairs at 3.05 Å and all at 15.20 Å)", "energy_meV_per_magnetic_atom": -0.4}, {"order": "spins opposed in none of the Fe–Fe pairs at 3.05 Å and half at 15.20 Å", "energy_meV_per_magnetic_atom": -0.3}, {"order": "parallel spins on Fe", "energy_meV_per_magnetic_atom": 0}, {"order": "spins opposed in half of the Fe–Fe pairs at 3.05 Å and all at 15.20 Å (0.9 μB on Fe)", "energy_meV_per_magnetic_atom": 49}]}, "structure": {"cell": {"a": 3.052, "c": 15.207}, "sites": [["Ti", "1a", 0, 0, 0], ["Ti", "2g", 0, 0, 0.2027], ["Ti", "2g", 0, 0, 0.4048], ["Fe", "1d", 0.5, 0.5, 0.5], ["Ru", "2h", 0.5, 0.5, 0.101], ["Ru", "2h", 0.5, 0.5, 0.3029]], "relaxed_in": "r²SCAN", "starting_structure": "a calculated one from the Alexandria database"}, "ground_state": {"method": "r²SCAN", "program": "dft", "energy_above_hull_meV_per_atom": 4}, "notes_on_the_results": {"notes": ["By their coarse meshes of k-points, the list's energies can be several meV off.", "The magnetic order is undecided, since the lowest states are too close to rank with confidence. The values are for one of them. Spins are parallel out to 13.65 Å, and opposed in all of the Fe–Fe pairs at 15.21 Å and in none at 15.26 Å. The spins form alternating (001) layers, 15.2 Å apart.", "This is the lowest state found from 15 collinear starts. The list's distances and energies, per Fe, are from rougher runs with fewer k-points, on the structure relaxed from parallel spins. With the two compared states relaxed and with the full k-points, this state lies 2.8 meV per Fe below the state whose large Fe spins are parallel. The list leaves out further states, from +50 up."]}}